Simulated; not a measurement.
{"formula": "PdSe", "space_group": "P4_2/m", "property": "vacancy", "of": {"defect": "Se vacancy", "charge": 0}, "method": {"name": "r²SCAN supercell, relaxed in a fixed cell", "program": "dft", "known_error": "In 25 pure metals the vacancy's energy was 0.3 eV from the measured one on average and up to 1.1 eV off; no alloy or metallic compound was checked, and of magnetic compounds only two oxides, whose O vacancies were 0.3 and 0.9 eV too high."}, "notes": ["It is in a supercell of 48 atoms that repeats every 9.6 Å.", "In the compound the chemical potential of Se is at most its element's, and wherever it is lower, the vacancy costs less by as much."], "caution": "Some of these results are doubtful; see the notes after them.", "values": {"formation_energy_with_its_atom_put_in_its_element_eV": 2.96, "the_same_with_no_atom_moved_eV": 3.11, "element_as": "trigonal Se (space group P3_121)", "change_of_net_moment_muB": 0.0}, "structure": {"cell": {"a": 6.789, "c": 6.96}, "sites": [["Pd", "2c", 0, 0.5, 0], ["Pd", "2e", 0, 0, 0.25], ["Pd", "4j", 0.4683, 0.2599, 0], ["Se", "8k", 0.1935, 0.3077, 0.229]], "relaxed_in": "r²SCAN", "starting_structure": "a calculated one from the Materials Project"}, "ground_state": {"method": "r²SCAN", "program": "dft", "energy_above_hull_meV_per_atom": 0, "magnetic_order": "none"}, "notes_on_the_results": {"notes": ["Relaxing moves the nearest atoms: 4 Pd by between 0.19 Å inwards and 0.01 Å outwards.", "The defect shifts the Fermi level of so small a cell, so the energy can lie 0.5 eV above a lone defect's.", "A learned potential (PET-OMat) gave DFT its first guess. It also pushed the atoms around this vacancy to look for other minima, and found seven low ones. None of those led DFT to a clearly lower form. Also relaxed: the same site from a pushed guess, 0.25 eV higher (its largest move is Pd's 1.51 Å and its shortest new contact is Pd–Pd at 2.74 Å); the same site from another pushed guess, 0.38 eV higher (its largest move is Pd's 1.55 Å and its shortest new contact is Pd–Pd at 2.80 Å); the same site from another pushed guess, 0.80 eV higher (its largest move is Se's 1.38 Å and its shortest new contact is Pd–Se at 2.56 Å); the same site from another pushed guess, 0.85 eV higher; the same site from another pushed guess, 0.92 eV higher; the same site from another pushed guess, 1.13 eV higher. That comparison is only on the relaxation's coarser k-points.", "The remaining notes are on the crystal's structure and ground state.", "The ground state's bands, in r²SCAN, touch or overlap only slightly, and that functional can close a real gap."]}, "run_times": {"this_property": ["The learned potential PET-OMat, relaxations of a supercell with a vacancy (47 atoms, 1 defect position): 43 s on 16 vCPUs (Intel Xeon).", "r²SCAN relaxation in a fixed cell, 9 runs (3×3×3 k-mesh): from 2.0 min (47 atoms, 4 steps) to 4.2 min (47 atoms, 11 steps) on 16 vCPUs (AMD EPYC), summing to 27 min.", "r²SCAN single point, 19 runs: from 75 s (47 atoms, 3×3×3 k-mesh) to 5.2 min (47 atoms, 168 k-points) on 16 vCPUs (AMD EPYC), summing to 53 min.", "r²SCAN single point (16 atoms, 81 k-points): 25 s on 4 vCPUs (AMD EPYC).", "Together these used 22 vCPU-hours.", "Its runs, timed or not, include those on the perfect crystal, but not any shared ones behind its element's energy."]}}